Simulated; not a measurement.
{"formula": "LiFe3Cl8", "space_group": "C2/m", "property": "band gap", "method": {"name": "HSE06, without phonons or spin–orbit coupling", "program": "dft", "known_error": "In our tests on 44 magnetic insulators of 3d metals, HSE06 missed the measured gap, mostly an edge of absorption, by 0.7 eV on average, and was usually too wide."}, "notes": ["Whether the gap is direct is judged in the zone of the magnetic cell, which is twice as large as the crystal's primitive cell and folds its bands.", "The remaining notes are on the crystal's structure and ground state.", "r²SCAN+U+rVV10 can choose the wrong magnetic order, or give one to a crystal that really has none."], "values": {"band_gap_eV": 1.69, "gap_type": "indirect", "least_direct_gap_eV": 1.74, "sizes_of_the_largest_moments_within_atomic_spheres_μB": {"Fe": 4.11, "Cl": 0.15}}, "structure": {"cell": {"a": 12.4, "b": 7.126, "c": 7.084, "beta": 125.23}, "sites": [["Li", "2a", 0, 0, 0], ["Fe", "2b", 0, 0.5, 0], ["Fe", "4e", 0.25, 0.25, 0], ["Cl", "4i", 0.2472, 0, 0.2287], ["Cl", "4i", 0.2594, 0, 0.756], ["Cl", "8j", 0.0038, 0.2618, 0.7658]], "relaxed_in": "r²SCAN+U+rVV10 (U = 2.5 eV on Fe)", "starting_structure": "a guess, made by putting other elements into another crystal's structure, and relaxing or resizing it with learned potentials"}, "ground_state": {"method": "r²SCAN+U+rVV10", "program": "dft", "energy_above_hull_meV_per_atom": 0, "band_gap_eV": 1.35, "magnetic_order": "antiferromagnetic"}, "run_times": {"this_property": ["HSE06 single point with band energies, 2 runs (24 atoms, 15 k-points, bands at 7 k-points, spin-polarised): 93 s to 2.4 min each on 16 vCPUs (Intel Xeon).", "PBEsol+U single point, 2 runs (24 atoms, 4 k-points, spin-polarised): 5 to 11 s each on 4 vCPUs (Intel Xeon).", "PBEsol+U search for the lowest filling of the orbitals (24 atoms, 4 k-points, spin-polarised, light settings): 84 s on 4 vCPUs (Intel Xeon).", "Together these used 70 vCPU-minutes."]}}